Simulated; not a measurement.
{"formula": "Cs4YNp3S8", "space_group": "R-3m", "property": "refractive index and optical absorption", "method": {"name": "r²SCAN+rVV10 by independent particles, moved to HSE06's gap, without excitons, local fields, phonons or spin–orbit coupling", "program": "dft", "known_error": "In our test on PbTe, whose gap spin–orbit coupling nearly closes, this method falsely made it a solar cell of 28% efficiency."}, "notes": ["Spin–orbit coupling, which is left out, splits a partly filled f shell, and may change the gap and this spectrum markedly.", "The onsets share the error of HSE06's gap. We have no test on such magnets, and in our tests on four magnetic dioxides of actinides HSE06 missed the measured gap by 0.3 eV on average.", "The remaining notes are on the crystal's structure and ground state.", "A partly filled 5f shell has several states in r²SCAN, and a calculation can end in one that is up to 0.1 eV per atom above the lowest, with another gap and another ranking of the magnetic orders.", "The ground state's moments on neptunium are the spins alone, without the orbital moments that spin–orbit coupling brings. The real moments on neptunium, and their order, may be quite different, or they may vanish.", "r²SCAN puts the filled 5f levels of neptunium too high and the empty ones too low, so the real gap may be much wider than r²SCAN's.", "The ground state's two gaps alone don't show whether spin–orbit coupling has inverted the bands.", "With spin–orbit coupling a gap in r²SCAN+rVV10 is usually too narrow, unless the bands are inverted, so it needn't be nearer the real one than the gap without.", "r²SCAN+rVV10 can choose the wrong magnetic order, or give one to a crystal that really has none."], "caution": "Some of these results are doubtful; see the notes after them.", "structure": {"cell": {"a": 8.313, "c": 24.036}, "sites": [["Cs", "3a", 0, 0, 0], ["Cs", "9e", 0.5, 0, 0], ["Y", "3b", 0, 0, 0.5], ["Np", "9d", 0.5, 0, 0.5], ["S", "6c", 0, 0, 0.2284], ["S", "18h", 0.1637, 0.8363, 0.5615]], "relaxed_in": "r²SCAN+rVV10", "starting_structure": "a calculated one from the Alexandria database"}, "values": {"refractive_index_at_long_wavelengths": 2.37, "electronic_permittivity": 5.61, "refractive_index_at_589_nm": 2.51, "refractive_index_at_589_nm_by_polarisation": {"across c": 2.64, "along c": 2.28}, "birefringence_at_long_wavelengths": 0.321, "birefringence_at_589_nm": 0.361, "abbe_number": null, "onset_of_direct_absorption_at_1_per_μm_eV": 1.38, "onset_above_band_gap_eV": 0.06, "onset_of_direct_absorption_at_10_per_μm_eV": 2.16, "direct_absorption_at_589_nm_per_μm": 9.5, "efficiency_of_an_ideal_solar_cell_0.5_μm_thick_by_direct_absorption_percent": 31.0}, "ground_state": {"method": "r²SCAN+rVV10", "program": "dft", "energy_above_hull_meV_per_atom": 0, "magnetic_order": "ferromagnetic", "kind_of_order_is_decided_in_this_method": false}, "notes_on_the_results": {"notes": ["Spin–orbit coupling takes much of r²SCAN+rVV10's gap, so this spectrum, which lacks it, may be far from the real one.", "Every transition is moved up by 0.90 eV, which makes the least direct gap 1.32 eV, as in HSE06. That is also its band gap. The calculated cell is nearly 4 copies of a smaller one, whose bands it folds together, so the least direct gap here may be an indirect gap of that smaller cell.", "The transition across r²SCAN+rVV10's least direct gap, at Γ in this cell's folded zone, is weak: its Kane energy 2|p|²/m is 0.16 eV, as a mean over polarisations (0.23 across c and 0.00 along c). Several states lie at each end, and the Kane energy is summed over those at one end. The first transition at that point whose mean Kane energy is 1 eV or more lies 1.57 eV higher.", "Some polarisation reaches 1 per μm at 1.36 eV, and at 1.93 eV all of them do, a spread of 0.57 eV. By axis, it is first reached at 1.36 eV across c and 1.93 eV along c.", "Up to 8 eV, the mean ε₂, smoothed by 0.1 eV, has peaks of 3.1 at 2.4 eV and 4.8 at 5.8 eV.", "Light of 589 nm lies above the direct gap, so the index there is the real part of a complex one, which we haven't tested and which can change fast with the wavelength. The mean index doesn't rise from 656 nm to 486, where it is 2.57 and 2.16, so it has no Abbe number.", "Sunlight (AM1.5G) offers 35.5 mA/cm² above the band gap of 1.32 eV, of which a film 500 nm thick on a mirror, with no reflection at its front, absorbs 33.0. With only the radiative loss of a perfect absorber with that gap, a film's efficiency would be 31.0%. That is as uncertain as the absorption near the edge.", "The shift exceeds the gap that it corrects, so the strength of the absorption near the edge is uncertain. Where that absorption is strong, the index is uncertain too, even at long wavelengths. In a magnet one shift for all transitions is crude, and those within an ion's own shell, which colour many such crystals, are missing. With Np, spin–orbit coupling could lower the edge by anything from almost nothing to about 1.2 eV, and no value from this spectrum is corrected for that. If p, d or f levels of Np form a band edge, spin–orbit coupling mixes them, which can brighten a weak or forbidden transition, though not one that parity forbids, and can shrink the spread between polarisations. r²SCAN+rVV10 misplaces the f levels of Np, so the transitions from or to them are unreliable.", "The remaining notes are on the crystal's structure and ground state.", "The magnetic order is undecided, since the lowest states are too close to rank with confidence.", "The gap depends on the order: in r²SCAN+rVV10 and on the same k-points, another state, with opposed spins and no net moment, has a gap that is 0.13 eV wider."]}, "run_times": {"this_property": ["HSE06 single point with band energies, 2 runs (16 atoms, 16 k-points, bands at 2 k-points, spin-polarised): 5.6 to 8.9 min each on 16 vCPUs (Intel Xeon).", "PBEsol+U single point, 2 runs (16 atoms, 9 k-points, spin-polarised): 23 s to 5.6 min each on 4 vCPUs (Intel Xeon).", "PBEsol+U search for the lowest filling of the orbitals (16 atoms, 9 k-points, spin-polarised, light settings): 2.3 min on 4 vCPUs (Intel Xeon).", "r²SCAN+rVV10 single point with independent-particle optics, 2 runs (16 atoms, 98 k-points, spin-polarised): 2.2 min (1 k-point for the optics, 62 empty bands) and 12 min (125 empty bands, k·p interpolation between the k-points) on 16 vCPUs (Intel Xeon).", "Together these used 8.2 vCPU-hours."]}}